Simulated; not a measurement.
{"formula": "Sr2La2MgTi3O12", "space_group": "P1", "property": "Seebeck coefficient against doping and temperature", "of": {"carriers": "electrons"}, "method": {"name": "Boltzmann equation at a constant relaxation time, on r²SCAN's bands with spin–orbit coupling", "program": "The DFT code and BoltzTraP2 26.3.1", "known_error": "In our only tests with gaps over 1 eV in r²SCAN, on three oxides and TiCoSb, whose gaps reach 2.2 eV, it fell short of all 14 measured coefficients, typically by a third."}, "notes": ["BoltzTraP2 interpolated the bands from 435 k-points that symmetry leaves distinct, and misses further points near the edges by about 1 meV.", "Each mass is that of one parabolic band with as many electrons and the same conductivity or Seebeck coefficient.", "While one sign of carrier conducts, the coefficient depends on how the relaxation time changes with energy, and not on its length. The second set of values has scattering in proportion to the density of states, which in doped crystals missed measurements by more, nearly always falling short, and sometimes had the wrong sign.", "The highest power factor is sought among the dopings of 10¹⁷ to 10²¹ per cm³ that give the coefficient the carriers' own sign, and leave the Fermi level within 0.5 eV of the gap.", "Doping only moves the Fermi level in the static crystal's bands, which is crude at 10²¹ per cm³. Phonon drag and polarons are left out, and whether the crystal can be so doped or so heated isn't calculated.", "The remaining notes are on the crystal's structure and ground state.", "The gap in r²SCAN is typically 20 to 30% too narrow, by our tests."], "caution": "Some of these results are doubtful; see the notes after them.", "values": {"net_doping_per_cm3": [1e+18, 1e+19, 1e+20, 1e+21], "seebeck_coefficient_microvolt_per_K": {"300 K": [-566, -368, -170, -27], "600 K": [-625, -427, -229, -53], "900 K": [-660, -462, -264, -80]}, "seebeck_coefficient_with_scattering_by_density_of_states_microvolt_per_K": {"300 K": [-558, -360, -166, -22], "600 K": [-619, -420, -222, -41], "900 K": [-650, -451, -252, -56]}, "seebeck_coefficient_by_axis_microvolt_per_K": {"best conducting": {"300 K": [-564, -366, -169, -26], "600 K": [-623, -425, -226, -51], "900 K": [-657, -459, -261, -75]}, "second": {"300 K": [-568, -370, -173, -28], "600 K": [-628, -430, -232, -54], "900 K": [-663, -464, -266, -79]}, "third": {"300 K": [-491, -294, -104, -59], "600 K": [-613, -438, -278, -536], "900 K": [-1112, -917, -734, -496]}}, "conductivity_over_relaxation_time_1e18_per_ohm_m_s": {"300 K": [0.026, 0.26, 2.6, 23], "600 K": [0.026, 0.26, 2.5, 23], "900 K": [0.025, 0.25, 2.5, 22]}, "conductivity_over_relaxation_time_by_axis_1e18_per_ohm_m_s": {"best conducting": {"300 K": [0.046, 0.46, 4.6, 39], "600 K": [0.044, 0.44, 4.4, 38], "900 K": [0.042, 0.42, 4.2, 36]}, "second": {"300 K": [0.033, 0.33, 3.3, 31], "600 K": [0.033, 0.33, 3.3, 30], "900 K": [0.032, 0.32, 3.2, 29]}, "third": {"300 K": [5.4e-05, 0.00052, 0.0036, 0.014], "600 K": [3.2e-05, 0.00032, 0.0028, 0.07], "900 K": [0.0001, 0.001, 0.011, 0.49]}}, "fermi_level_above_the_conduction_band_bottom_eV": {"300 K": [-0.12, -0.05, 0.02, 0.25], "600 K": [-0.27, -0.15, -0.02, 0.25], "900 K": [-0.44, -0.26, -0.07, 0.24]}, "conductivity_mass_in_electron_masses": {"300 K": [1.1, 1.1, 1.1, 1.2], "600 K": [1.1, 1.1, 1.1, 1.2], "900 K": [1.1, 1.1, 1.1, 1.3]}, "seebeck_mass_in_electron_masses": {"300 K": [1.8, 1.7, 1.6, 0.89], "600 K": [1.4, 1.4, 1.3, 0.89], "900 K": [1.2, 1.2, 1.2, 0.92]}, "highest_power_factor_over_relaxation_time_1e10_W_per_m_K2_s": {"300 K": 7.6, "600 K": 15, "900 K": 21}, "doping_at_that_power_factor_per_cm3": {"300 K": 1e+20, "600 K": 2e+20, "900 K": 3e+20}, "seebeck_coefficient_at_that_power_factor_microvolt_per_K": {"300 K": -170, "600 K": -170, "900 K": -172}, "gap_of_these_bands_eV": 2.54}, "structure": {"cell": {"a": 5.549, "b": 5.56, "c": 7.825, "alpha": 89.96, "beta": 89.98, "gamma": 90}, "sites": [["Sr", "1a", 0, 0, 0], ["Sr", "1a", 0.4732, 0.4988, 0.4889], ["La", "1a", 0.5013, 0.4953, 0.007], ["La", "1a", 0.9615, 0.988, 0.4812], ["Mg", "1a", 0.4858, 0.9971, 0.2435], ["Ti", "1a", 0.4775, 0.9972, 0.7426], ["Ti", "1a", 0.9812, 0.4954, 0.7452], ["Ti", "1a", 0.9892, 0.4964, 0.2441], ["O", "1a", 0.2049, 0.7661, 0.2789], ["O", "1a", 0.217, 0.7706, 0.7076], ["O", "1a", 0.2588, 0.2819, 0.2138], ["O", "1a", 0.2625, 0.2714, 0.7755], ["O", "1a", 0.4832, 0.9278, 0.9831], ["O", "1a", 0.5094, 0.0486, 0.5049], ["O", "1a", 0.7313, 0.7333, 0.7146], ["O", "1a", 0.7273, 0.7217, 0.2697], ["O", "1a", 0.7557, 0.2409, 0.7787], ["O", "1a", 0.7638, 0.2391, 0.2147], ["O", "1a", 0.9906, 0.5508, 0.9903], ["O", "1a", 0.9925, 0.4306, 0.4983]], "relaxed_in": "r²SCAN", "starting_structure": "a calculated one from the Materials Project"}, "ground_state": {"method": "r²SCAN", "program": "dft", "energy_above_hull_meV_per_atom": 16, "magnetic_order": "none"}, "notes_on_the_results": {"notes": ["The bands have a gap of 2.54 eV, against a gap of 2.54 eV without spin–orbit coupling. r²SCAN puts empty f bands too low and filled ones too high, so these results would be unreliable if the narrow f bands of La lay near a band edge, which this calculation doesn't tell.", "Within 0.3 eV of their bottom, the conduction bands have minima at Γ (one valley).", "The values without an axis are for grains of all orientations side by side. In so low a symmetry the axes are the conductivity's principal ones, which are found anew at each doping and temperature. It can conduct under 5% as well along the third as it does at best, so the coefficient there is of little use."]}, "run_times": {"this_property": ["r²SCAN+SOC single point with band energies, 3 runs (20 atoms, 36 k-points): from 74 s (bands at 207 k-points) to 99 s (bands at 76 k-points) on 16 vCPUs, summing to 4.2 min.", "BoltzTraP2, band interpolation and Boltzmann transport (20 atoms, 32 bands, 435 irreducible k-points): 15 s on 4 vCPUs (AMD EPYC).", "BoltzTraP2, band interpolation and search for valleys (20 atoms, 32 bands, 435 irreducible k-points): 6 s on 4 vCPUs (AMD EPYC).", "Together these used 68 vCPU-minutes."]}}